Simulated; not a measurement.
{"material": "amorphous Y₀.₉B₀.₁O₁.₂₉N₀.₁₄ on 4H-SiC", "family": "amorphous insulators on GaN and silicon carbide", "design": {"channel": "4H-SiC", "host": "Y", "guest": "B", "share": 0.1, "nitrogen": 0.1}, "what": "one periodic stack of amorphous Y₀.₉B₀.₁O₁.₂₉N₀.₁₄ and 4H-SiC(0001), with two interfaces", "formula": "Y35B4C120H24N7O60Si120", "method": "Quenched from the melt with the learned potential PET-MAD, and partly relaxed in r²SCAN with the channel's inner planes held. The barriers use this stack's line-up, HSE06 edges for the channel, and dielectric-dependent PBE0 edges for the vibrating glass. The channel is two mirrored halves, whose backs are capped with hydrogen and face each other across a gap.", "check_against_measurements": {"summary": "Barriers for holes were compared with 18 photoemission values from three groups, mostly of simple oxides on GaN. A change of insulator within one group's values was 0.63 eV off, against 1.03 eV for predicting no change, but among the metal oxides alone it was hardly better than predicting no change. Barriers for electrons failed the same check (1.6 eV off, no better than no change), and oxynitrides, the interface's own dipole and the other properties are unchecked.", "properties": {"barrier for holes": {"bar": "missed, with an error in a change of 0.63 eV, where 0.5 was allowed and predicting no change gives 1.03", "least_change_taken_as_resolved": "0.65 eV"}}, "failed": {"barrier for electrons": "an error in a change of 1.63 eV, against a bar of 0.50 and 1.60 for predicting no change"}}, "known_limit": "Against 12 measured cases on GaN and SiC, ten of this method's conduction edges were within about 0.8 eV, as often high as low. MgO's was about 3 eV too low, and that of an oxide of Al and Ti 1.5 eV too high. So a change in the barrier for electrons between insulators was no better than predicting none.", "caveats": ["By our own rule, a cell is partly crystallised if its cations' strongest Bragg peak is over half a perfect crystal's. Glassy ones have 0.15 to 0.4 of it, and some lie between.", "The hybrid's gaps of these glasses can miss those of real films by about 2 eV either way. Silica's is 9.9 eV against a measured 8.9 (Afanas'ev and Stesmans, 2000), and MgO's barriers on GaN are 2.3 eV for holes and 0.1 for electrons, against a measured 1.2 and 2.8 (Supardan and colleagues, 2019)."], "quench_ps": 13.8, "partly_crystallised": false, "strongest_bragg_peak_of_the_cations": 0.394, "barriers_ev": {"electrons": 0.116, "holes": 1.563}, "r2scan_gap_at_one_k_point_ev": 2.225, "largest_force_left_ev_angstrom": 0.353, "structure_from_learned_potential": {"lattice_angstrom": [[9.228, 5.328, 0.0], [-9.228, 5.328, 0.0], [0.0, 0.0, 45.338]], "sites_fractional": [["Si", 0.0011, 0.5022, 0.6046], ["Si", 0.1654, 0.8334, 0.6044], ["Si", 0.9993, 0.0024, 0.6058], ["Si", 0.1678, 0.337, 0.6048], ["Si", 0.3347, 0.6695, 0.604], ["Si", 0.3325, 0.1649, 0.6031], ["Si", 0.4992, 0.5014, 0.6038], ["Si", 0.6664, 0.8386, 0.6052], ["Si", 0.4994, 0.0033, 0.6051], ["Si", 0.6662, 0.3357, 0.6036], ["Si", 0.8293, 0.6633, 0.6041], ["Si", 0.8325, 0.1703, 0.6049], ["C", 0.1669, 0.668, 0.5907], ["C", 0.3319, 0.9989, 0.5902], ["C", 0.1656, 0.1676, 0.5913], ["C", 0.3336, 0.5019, 0.5905], ["C", 0.5007, 0.8369, 0.5908], ["C", 0.4988, 0.3346, 0.5903], ["C", 0.6651, 0.6695, 0.5911], ["C", 0.8341, 0.0031, 0.5916], ["C", 0.6661, 0.1685, 0.5906], ["C", 0.834, 0.5003, 0.5902], ["C", 0.9979, 0.8345, 0.5916], ["C", 0.0004, 0.3352, 0.591], ["Si", 0.1666, 0.6669, 0.5489], ["Si", 0.3332, 0.9995, 0.5488], ["Si", 0.166, 0.1665, 0.5491], ["Si", 0.3333, 0.5002, 0.5488], ["Si", 0.5002, 0.8341, 0.5491], ["Si", 0.4998, 0.3336, 0.5486], ["Si", 0.6662, 0.6674, 0.549], ["Si", 0.8335, 0.0004, 0.5493], ["Si", 0.6666, 0.1668, 0.549], ["Si", 0.8337, 0.4999, 0.5487], ["Si", 0.9996, 0.8338, 0.5493], ["Si", 0.9999, 0.3336, 0.5491], ["C", 0.1667, 0.5, 0.5351], ["C", 0.3333, 0.8333, 0.5351], ["C", 0.1667, 1.0, 0.5351], ["C", 0.3333, 0.3333, 0.5351], ["C", 0.5, 0.6667, 0.5351], ["C", 0.5, 0.1667, 0.5351], ["C", 0.6667, 0.5, 0.5351], ["C", 0.8333, 0.8333, 0.5351], ["C", 0.6667, 1.0, 0.5351], ["C", 0.8333, 0.3333, 0.5351], ["C", 0.0, 0.6667, 0.5351], ["C", 0.0, 0.1667, 0.5351], ["Si", 0.1667, 0.5, 0.4934], ["Si", 0.3333, 0.8333, 0.4934], ["Si", 0.1667, 1.0, 0.4934], ["Si", 0.3333, 0.3333, 0.4934], ["Si", 0.5, 0.6667, 0.4934], ["Si", 0.5, 0.1667, 0.4934], ["Si", 0.6667, 0.5, 0.4934], ["Si", 0.8333, 0.8333, 0.4934], ["Si", 0.6667, 1.0, 0.4934], ["Si", 0.8333, 0.3333, 0.4934], ["Si", 0.0, 0.6667, 0.4934], ["Si", 0.0, 0.1667, 0.4934], ["C", 0.1667, 0.6667, 0.4795], ["C", 0.3333, 0.0, 0.4795], ["C", 0.1667, 0.1667, 0.4795], ["C", 0.3333, 0.5, 0.4795], ["C", 0.5, 0.8333, 0.4795], ["C", 0.5, 0.3333, 0.4795], ["C", 0.6667, 0.6667, 0.4795], ["C", 0.8333, 0.0, 0.4795], ["C", 0.6667, 0.1667, 0.4795], ["C", 0.8333, 0.5, 0.4795], ["C", 0.0, 0.8333, 0.4795], ["C", 0.0, 0.3333, 0.4795], ["Si", 0.1667, 0.6667, 0.4378], ["Si", 0.3333, 0.0, 0.4378], ["Si", 0.1667, 0.1667, 0.4378], ["Si", 0.3333, 0.5, 0.4378], ["Si", 0.5, 0.8333, 0.4378], ["Si", 0.5, 0.3333, 0.4378], ["Si", 0.6667, 0.6667, 0.4378], ["Si", 0.8333, 0.0, 0.4378], ["Si", 0.6667, 0.1667, 0.4378], ["Si", 0.8333, 0.5, 0.4378], ["Si", 0.0, 0.8333, 0.4378], ["Si", 0.0, 0.3333, 0.4378], ["C", 1.0, 0.5, 0.4241], ["C", 0.1667, 0.8333, 0.4241], ["C", 0.0, 0.0, 0.4241], ["C", 0.1667, 0.3333, 0.4241], ["C", 0.3333, 0.6667, 0.4241], ["C", 0.3333, 0.1667, 0.4241], ["C", 0.5, 0.5, 0.4241], ["C", 0.6667, 0.8333, 0.4241], ["C", 0.5, 1.0, 0.4241], ["C", 0.6667, 0.3333, 0.4241], ["C", 0.8333, 0.6667, 0.4241], ["C", 0.8333, 0.1667, 0.4241], ["Si", 1.0, 0.5, 0.3823], ["Si", 0.1667, 0.8333, 0.3823], ["Si", 0.0, 0.0, 0.3823], ["Si", 0.1667, 0.3333, 0.3823], ["Si", 0.3333, 0.6667, 0.3823], ["Si", 0.3333, 0.1667, 0.3823], ["Si", 0.5, 0.5, 0.3823], ["Si", 0.6667, 0.8333, 0.3823], ["Si", 0.5, 1.0, 0.3823], ["Si", 0.6667, 0.3333, 0.3823], ["Si", 0.8333, 0.6667, 0.3823], ["Si", 0.8333, 0.1667, 0.3823], ["C", 0.1667, 0.6667, 0.3684], ["C", 0.3333, 0.0, 0.3684], ["C", 0.1667, 0.1667, 0.3684], ["C", 0.3333, 0.5, 0.3684], ["C", 0.5, 0.8333, 0.3684], ["C", 0.5, 0.3333, 0.3684], ["C", 0.6667, 0.6667, 0.3684], ["C", 0.8333, 0.0, 0.3684], ["C", 0.6667, 0.1667, 0.3684], ["C", 0.8333, 0.5, 0.3684], ["C", 0.0, 0.8333, 0.3684], ["C", 0.0, 0.3333, 0.3684], ["H", 0.1667, 0.6667, 0.3448], ["H", 0.3333, 0.0, 0.3448], ["H", 0.1667, 0.1667, 0.3448], ["H", 0.3333, 0.5, 0.3448], ["H", 0.5, 0.8333, 0.3448], ["H", 0.5, 0.3333, 0.3448], ["H", 0.6667, 0.6667, 0.3448], ["H", 0.8333, 0.0, 0.3448], ["H", 0.6667, 0.1667, 0.3448], ["H", 0.8333, 0.5, 0.3448], ["H", 0.0, 0.8333, 0.3448], ["H", 0.0, 0.3333, 0.3448], ["Si", 0.9933, 0.5023, 0.9992], ["Si", 0.1585, 0.8327, 0.0012], ["Si", 0.0043, 0.0016, 0.0041], ["Si", 0.1647, 0.3364, 0.9989], ["Si", 0.3281, 0.6695, 0.9989], ["Si", 0.3324, 0.1667, 0.9985], ["Si", 0.4956, 0.5014, 0.9978], ["Si", 0.6632, 0.8357, 0.0008], ["Si", 0.494, 0.0006, 0.9988], ["Si", 0.6665, 0.3375, 0.9974], ["Si", 0.8268, 0.6734, 0.0011], ["Si", 0.8324, 0.1656, 0.999], ["C", 0.1622, 0.6667, 0.0135], ["C", 0.3295, 0.0001, 0.0136], ["C", 0.1692, 0.1724, 0.0141], ["C", 0.3306, 0.5031, 0.0128], ["C", 0.4955, 0.8353, 0.0133], ["C", 0.499, 0.3353, 0.012], ["C", 0.6584, 0.6669, 0.0142], ["C", 0.8338, 0.0011, 0.014], ["C", 0.6646, 0.1678, 0.0121], ["C", 0.829, 0.5036, 0.0132], ["C", 0.9957, 0.8329, 0.0164], ["C", 0.9969, 0.3352, 0.0127], ["Si", 0.166, 0.6664, 0.0553], ["Si", 0.3331, 0.0004, 0.0553], ["Si", 0.1681, 0.1685, 0.0557], ["Si", 0.3332, 0.5007, 0.0549], ["Si", 0.4987, 0.8335, 0.0553], ["Si", 0.5001, 0.3339, 0.0545], ["Si", 0.6646, 0.6661, 0.0556], ["Si", 0.8332, 0.0003, 0.0558], ["Si", 0.6662, 0.1671, 0.0547], ["Si", 0.8323, 0.5002, 0.0551], ["Si", 0.9993, 0.8328, 0.0568], ["Si", 0.9995, 0.3337, 0.055], ["C", 0.1667, 0.5, 0.0693], ["C", 0.3333, 0.8333, 0.0693], ["C", 0.1667, 1.0, 0.0693], ["C", 0.3333, 0.3333, 0.0693], ["C", 0.5, 0.6667, 0.0693], ["C", 0.5, 0.1667, 0.0693], ["C", 0.6667, 0.5, 0.0693], ["C", 0.8333, 0.8333, 0.0693], ["C", 0.6667, 1.0, 0.0693], ["C", 0.8333, 0.3333, 0.0693], ["C", 0.0, 0.6667, 0.0693], ["C", 0.0, 0.1667, 0.0693], ["Si", 0.1667, 0.5, 0.1111], ["Si", 0.3333, 0.8333, 0.1111], ["Si", 0.1667, 1.0, 0.1111], ["Si", 0.3333, 0.3333, 0.1111], ["Si", 0.5, 0.6667, 0.1111], ["Si", 0.5, 0.1667, 0.1111], ["Si", 0.6667, 0.5, 0.1111], ["Si", 0.8333, 0.8333, 0.1111], ["Si", 0.6667, 1.0, 0.1111], ["Si", 0.8333, 0.3333, 0.1111], ["Si", 0.0, 0.6667, 0.1111], ["Si", 0.0, 0.1667, 0.1111], ["C", 0.1667, 0.6667, 0.125], ["C", 0.3333, 0.0, 0.125], ["C", 0.1667, 0.1667, 0.125], ["C", 0.3333, 0.5, 0.125], ["C", 0.5, 0.8333, 0.125], ["C", 0.5, 0.3333, 0.125], ["C", 0.6667, 0.6667, 0.125], ["C", 0.8333, 0.0, 0.125], ["C", 0.6667, 0.1667, 0.125], ["C", 0.8333, 0.5, 0.125], ["C", 0.0, 0.8333, 0.125], ["C", 0.0, 0.3333, 0.125], ["Si", 0.1667, 0.6667, 0.1666], ["Si", 0.3333, 0.0, 0.1666], ["Si", 0.1667, 0.1667, 0.1666], ["Si", 0.3333, 0.5, 0.1666], ["Si", 0.5, 0.8333, 0.1666], ["Si", 0.5, 0.3333, 0.1666], ["Si", 0.6667, 0.6667, 0.1666], ["Si", 0.8333, 0.0, 0.1666], ["Si", 0.6667, 0.1667, 0.1666], ["Si", 0.8333, 0.5, 0.1666], ["Si", 0.0, 0.8333, 0.1666], ["Si", 0.0, 0.3333, 0.1666], ["C", 1.0, 0.5, 0.1804], ["C", 0.1667, 0.8333, 0.1804], ["C", 0.0, 0.0, 0.1804], ["C", 0.1667, 0.3333, 0.1804], ["C", 0.3333, 0.6667, 0.1804], ["C", 0.3333, 0.1667, 0.1804], ["C", 0.5, 0.5, 0.1804], ["C", 0.6667, 0.8333, 0.1804], ["C", 0.5, 1.0, 0.1804], ["C", 0.6667, 0.3333, 0.1804], ["C", 0.8333, 0.6667, 0.1804], ["C", 0.8333, 0.1667, 0.1804], ["Si", 1.0, 0.5, 0.2221], ["Si", 0.1667, 0.8333, 0.2221], ["Si", 0.0, 0.0, 0.2221], ["Si", 0.1667, 0.3333, 0.2221], ["Si", 0.3333, 0.6667, 0.2221], ["Si", 0.3333, 0.1667, 0.2221], ["Si", 0.5, 0.5, 0.2221], ["Si", 0.6667, 0.8333, 0.2221], ["Si", 0.5, 1.0, 0.2221], ["Si", 0.6667, 0.3333, 0.2221], ["Si", 0.8333, 0.6667, 0.2221], ["Si", 0.8333, 0.1667, 0.2221], ["C", 0.1667, 0.6667, 0.2361], ["C", 0.3333, 0.0, 0.2361], ["C", 0.1667, 0.1667, 0.2361], ["C", 0.3333, 0.5, 0.2361], ["C", 0.5, 0.8333, 0.2361], ["C", 0.5, 0.3333, 0.2361], ["C", 0.6667, 0.6667, 0.2361], ["C", 0.8333, 0.0, 0.2361], ["C", 0.6667, 0.1667, 0.2361], ["C", 0.8333, 0.5, 0.2361], ["C", 0.0, 0.8333, 0.2361], ["C", 0.0, 0.3333, 0.2361], ["H", 0.1667, 0.6667, 0.2597], ["H", 0.3333, 0.0, 0.2597], ["H", 0.1667, 0.1667, 0.2597], ["H", 0.3333, 0.5, 0.2597], ["H", 0.5, 0.8333, 0.2597], ["H", 0.5, 0.3333, 0.2597], ["H", 0.6667, 0.6667, 0.2597], ["H", 0.8333, 0.0, 0.2597], ["H", 0.6667, 0.1667, 0.2597], ["H", 0.8333, 0.5, 0.2597], ["H", 0.0, 0.8333, 0.2597], ["H", 0.0, 0.3333, 0.2597], ["O", 0.8719, 0.1845, 0.6966], ["O", 0.7095, 0.7954, 0.9071], ["Y", 0.9873, 0.8662, 0.8015], ["Y", 0.0653, 0.1916, 0.6736], ["O", 0.9924, 0.49, 0.7046], ["Y", 0.524, 0.5328, 0.7935], ["O", 0.0996, 0.2511, 0.8496], ["O", 0.3292, 0.5029, 0.9076], ["O", 0.819, 0.7012, 0.7096], ["O", 0.1102, 0.6679, 0.9081], ["O", 0.3145, 0.9982, 0.8816], ["Y", 0.2017, 0.6152, 0.7999], ["O", 0.5907, 0.2246, 0.6938], ["O", 0.0041, 0.5039, 0.6411], ["Y", 0.3162, 0.984, 0.674], ["O", 0.9861, 0.506, 0.9628], ["O", 0.8299, 0.175, 0.6413], ["O", 0.499, 0.4985, 0.6408], ["O", 0.6632, 0.8481, 0.6419], ["O", 0.7047, 0.1351, 0.7592], ["Y", 0.4256, 0.7522, 0.7322], ["Y", 0.8562, 0.9647, 0.936], ["O", 0.1681, 0.3423, 0.9626], ["Y", 0.9267, 0.3031, 0.7419], ["Y", 0.5089, 0.6952, 0.932], ["O", 0.1163, 0.797, 0.6956], ["N", 0.3835, 0.256, 0.8833], ["O", 0.9981, 0.3511, 0.8975], ["Y", 0.7359, 0.7873, 0.8622], ["O", 0.0062, 0.4047, 0.7882], ["Y", 0.322, 0.3123, 0.9321], ["O", 0.3295, 0.1622, 0.9624], ["O", 0.3252, 0.5761, 0.7001], ["O", 0.6769, 0.3387, 0.961], ["O", 0.818, 0.6484, 0.6397], ["Y", 0.8315, 0.351, 0.671], ["Y", 0.7716, 0.8157, 0.7462], ["O", 0.417, 0.8704, 0.6918], ["O", 0.9662, 0.8655, 0.8515], ["O", 0.0361, 0.8968, 0.9224], ["Y", 0.6531, 0.0055, 0.6759], ["O", 0.7781, 0.6603, 0.7823], ["Y", 0.1434, 0.5017, 0.9324], ["B", 0.4309, 0.1493, 0.8844], ["O", 0.4321, 0.3081, 0.7622], ["N", 0.221, 0.7401, 0.7563], ["Y", 0.2084, 0.1251, 0.7422], ["Y", 0.2935, 0.8773, 0.9275], ["Y", 0.9087, 0.6318, 0.9325], ["Y", 0.0071, 0.6392, 0.862], ["Y", 0.1397, 0.084, 0.8687], ["Y", 0.6639, 0.1621, 0.936], ["Y", 0.5027, 0.6654, 0.6694], ["Y", 0.5865, 0.2397, 0.7419], ["Y", 0.6498, 0.9681, 0.7952], ["O", 0.8195, 0.696, 0.9659], ["Y", 0.406, 0.1498, 0.8026], ["N", 0.5534, 0.7496, 0.7718], ["Y", 0.9439, 0.8024, 0.6701], ["O", 0.4672, 0.9948, 0.8165], ["O", 0.2499, 0.1616, 0.6942], ["O", 0.0336, 0.6803, 0.8119], ["O", 0.8081, 0.6001, 0.8879], ["O", 0.5859, 0.3674, 0.8142], ["O", 0.6641, 0.8449, 0.9649], ["O", 0.1704, 0.3405, 0.6409], ["O", 0.3372, 0.1582, 0.6393], ["O", 0.0256, 0.9962, 0.9677], ["O", 0.8712, 0.9948, 0.7926], ["B", 0.9733, 0.217, 0.9048], ["O", 0.8311, 0.1501, 0.9628], ["O", 0.1615, 0.8306, 0.6408], ["O", 0.292, 0.4609, 0.8072], ["O", 0.8033, 0.4315, 0.7499], ["O", 0.4856, 0.5017, 0.9613], ["O", 0.5493, 0.58, 0.8462], ["O", 0.3215, 0.6755, 0.9621], ["O", 0.0216, 0.8971, 0.7518], ["O", 0.4517, 0.8376, 0.9066], ["O", 0.0704, 0.1705, 0.91], ["Y", 0.8279, 0.4736, 0.7993], ["O", 0.9984, 0.0054, 0.6432], ["Y", 0.9762, 0.6651, 0.7341], ["Y", 0.4445, 0.8948, 0.8606], ["N", 0.362, 0.0288, 0.7551], ["O", 0.1836, 0.0911, 0.8105], ["O", 0.2632, 0.662, 0.8477], ["O", 0.6765, 0.9584, 0.847], ["Y", 0.4825, 0.3212, 0.6673], ["B", 0.2856, 0.8849, 0.7568], ["B", 0.0719, 0.9117, 0.952], ["O", 0.3392, 0.668, 0.6401], ["O", 0.4856, 0.001, 0.962], ["O", 0.8249, 0.1123, 0.9051], ["N", 0.8385, 0.4193, 0.8467], ["Y", 0.3039, 0.4748, 0.8582], ["O", 0.6386, 0.8297, 0.7061], ["Y", 0.7929, 0.2093, 0.8631], ["O", 0.4989, 0.0104, 0.6411], ["Y", 0.0834, 0.24, 0.8008], ["Y", 0.1777, 0.6376, 0.6756], ["Y", 0.6312, 0.4148, 0.8639], ["N", 0.1332, 0.8329, 0.964], ["N", 0.5811, 0.1782, 0.8855], ["O", 0.6625, 0.3415, 0.6398], ["O", 0.0856, 0.2313, 0.7503]]}, "structure_after_r2scan": {"lattice_angstrom": [[9.228, 5.328, 0.0], [-9.228, 5.328, 0.0], [0.0, 0.0, 45.338]], "sites_fractional": [["Si", 0.0019, 0.5004, 0.6049], ["Si", 0.1664, 0.8311, 0.6043], ["Si", 0.9999, 0.9981, 0.6062], ["Si", 0.1668, 0.3333, 0.6057], ["Si", 0.3371, 0.6661, 0.604], ["Si", 0.334, 0.1622, 0.6038], ["Si", 0.4991, 0.4953, 0.604], ["Si", 0.6674, 0.8354, 0.6045], ["Si", 0.5008, 0.9999, 0.6049], ["Si", 0.6687, 0.3332, 0.6038], ["Si", 0.829, 0.6616, 0.6043], ["Si", 0.8322, 0.1663, 0.6045], ["C", 0.1686, 0.6657, 0.591], ["C", 0.333, 0.9969, 0.5904], ["C", 0.1665, 0.1651, 0.592], ["C", 0.3335, 0.4974, 0.5908], ["C", 0.5014, 0.834, 0.5905], ["C", 0.5003, 0.3307, 0.5904], ["C", 0.6643, 0.6656, 0.591], ["C", 0.8355, 0.0003, 0.5914], ["C", 0.6666, 0.166, 0.5904], ["C", 0.835, 0.4992, 0.5904], ["C", 0.9984, 0.8316, 0.5915], ["C", 0.0005, 0.3329, 0.5912], ["Si", 0.167, 0.6664, 0.5491], ["Si", 0.3333, 0.9992, 0.5489], ["Si", 0.1661, 0.1662, 0.5495], ["Si", 0.3332, 0.4993, 0.5491], ["Si", 0.5002, 0.8336, 0.549], ["Si", 0.5, 0.3328, 0.5488], ["Si", 0.6659, 0.6665, 0.5491], ["Si", 0.8339, 0.0001, 0.5493], ["Si", 0.6665, 0.1664, 0.549], ["Si", 0.8339, 0.4997, 0.5489], ["Si", 0.9996, 0.8333, 0.5494], ["Si", 0.0001, 0.3333, 0.5493], ["C", 0.1667, 0.5, 0.5351], ["C", 0.3333, 0.8333, 0.5351], ["C", 0.1667, 1.0, 0.5351], ["C", 0.3333, 0.3333, 0.5351], ["C", 0.5, 0.6667, 0.5351], ["C", 0.5, 0.1667, 0.5351], ["C", 0.6667, 0.5, 0.5351], ["C", 0.8333, 0.8333, 0.5351], ["C", 0.6667, 1.0, 0.5351], ["C", 0.8333, 0.3333, 0.5351], ["C", 0.0, 0.6667, 0.5351], ["C", 0.0, 0.1667, 0.5351], ["Si", 0.1667, 0.5, 0.4934], ["Si", 0.3333, 0.8333, 0.4934], ["Si", 0.1667, 1.0, 0.4934], ["Si", 0.3333, 0.3333, 0.4934], ["Si", 0.5, 0.6667, 0.4934], ["Si", 0.5, 0.1667, 0.4934], ["Si", 0.6667, 0.5, 0.4934], ["Si", 0.8333, 0.8333, 0.4934], ["Si", 0.6667, 1.0, 0.4934], ["Si", 0.8333, 0.3333, 0.4934], ["Si", 0.0, 0.6667, 0.4934], ["Si", 0.0, 0.1667, 0.4934], ["C", 0.1667, 0.6667, 0.4795], ["C", 0.3333, 0.0, 0.4795], ["C", 0.1667, 0.1667, 0.4795], ["C", 0.3333, 0.5, 0.4795], ["C", 0.5, 0.8333, 0.4795], ["C", 0.5, 0.3333, 0.4795], ["C", 0.6667, 0.6667, 0.4795], ["C", 0.8333, 0.0, 0.4795], ["C", 0.6667, 0.1667, 0.4795], ["C", 0.8333, 0.5, 0.4795], ["C", 0.0, 0.8333, 0.4795], ["C", 0.0, 0.3333, 0.4795], ["Si", 0.1667, 0.6667, 0.4378], ["Si", 0.3333, 0.0, 0.4378], ["Si", 0.1667, 0.1667, 0.4378], ["Si", 0.3333, 0.5, 0.4378], ["Si", 0.5, 0.8333, 0.4378], ["Si", 0.5, 0.3333, 0.4378], ["Si", 0.6667, 0.6667, 0.4378], ["Si", 0.8333, 0.0, 0.4378], ["Si", 0.6667, 0.1667, 0.4378], ["Si", 0.8333, 0.5, 0.4378], ["Si", 0.0, 0.8333, 0.4378], ["Si", 0.0, 0.3333, 0.4378], ["C", 1.0, 0.5, 0.4241], ["C", 0.1667, 0.8333, 0.4241], ["C", 0.0, 0.0, 0.4241], ["C", 0.1667, 0.3333, 0.4241], ["C", 0.3333, 0.6667, 0.4241], ["C", 0.3333, 0.1667, 0.4241], ["C", 0.5, 0.5, 0.4241], ["C", 0.6667, 0.8333, 0.4241], ["C", 0.5, 1.0, 0.4241], ["C", 0.6667, 0.3333, 0.4241], ["C", 0.8333, 0.6667, 0.4241], ["C", 0.8333, 0.1667, 0.4241], ["Si", 1.0, 0.5, 0.3823], ["Si", 0.1667, 0.8333, 0.3823], ["Si", 0.0, 0.0, 0.3823], ["Si", 0.1667, 0.3333, 0.3823], ["Si", 0.3333, 0.6667, 0.3823], ["Si", 0.3333, 0.1667, 0.3823], ["Si", 0.5, 0.5, 0.3823], ["Si", 0.6667, 0.8333, 0.3823], ["Si", 0.5, 1.0, 0.3823], ["Si", 0.6667, 0.3333, 0.3823], ["Si", 0.8333, 0.6667, 0.3823], ["Si", 0.8333, 0.1667, 0.3823], ["C", 0.1667, 0.6667, 0.3684], ["C", 0.3333, 0.0, 0.3684], ["C", 0.1667, 0.1667, 0.3684], ["C", 0.3333, 0.5, 0.3684], ["C", 0.5, 0.8333, 0.3684], ["C", 0.5, 0.3333, 0.3684], ["C", 0.6667, 0.6667, 0.3684], ["C", 0.8333, 0.0, 0.3684], ["C", 0.6667, 0.1667, 0.3684], ["C", 0.8333, 0.5, 0.3684], ["C", 0.0, 0.8333, 0.3684], ["C", 0.0, 0.3333, 0.3684], ["H", 0.1667, 0.6667, 0.3448], ["H", 0.3333, 0.0, 0.3448], ["H", 0.1667, 0.1667, 0.3448], ["H", 0.3333, 0.5, 0.3448], ["H", 0.5, 0.8333, 0.3448], ["H", 0.5, 0.3333, 0.3448], ["H", 0.6667, 0.6667, 0.3448], ["H", 0.8333, 0.0, 0.3448], ["H", 0.6667, 0.1667, 0.3448], ["H", 0.8333, 0.5, 0.3448], ["H", 0.0, 0.8333, 0.3448], ["H", 0.0, 0.3333, 0.3448], ["Si", 0.9966, 0.5022, 0.9986], ["Si", 0.1614, 0.8337, 0.0006], ["Si", 0.0058, 0.0011, 0.0038], ["Si", 0.1677, 0.3359, 0.9994], ["Si", 0.3331, 0.6705, 0.999], ["Si", 0.3347, 0.1659, 0.9994], ["Si", 0.4984, 0.5008, 0.9987], ["Si", 0.6678, 0.8366, 0.0006], ["Si", 0.4985, 0.0017, 0.9991], ["Si", 0.6682, 0.3382, 0.9984], ["Si", 0.8293, 0.6709, 0.0006], ["Si", 0.8353, 0.1665, 0.9994], ["C", 0.1654, 0.6674, 0.0129], ["C", 0.3324, 0.9995, 0.0137], ["C", 0.1703, 0.1711, 0.0142], ["C", 0.3332, 0.5032, 0.0131], ["C", 0.4998, 0.836, 0.0132], ["C", 0.5006, 0.3349, 0.0128], ["C", 0.6624, 0.6673, 0.014], ["C", 0.8365, 0.0018, 0.0141], ["C", 0.6675, 0.1686, 0.0125], ["C", 0.8326, 0.5033, 0.0132], ["C", 0.9978, 0.8326, 0.0159], ["C", 0.9997, 0.3356, 0.0126], ["Si", 0.1663, 0.6665, 0.055], ["Si", 0.3333, 0.9999, 0.0553], ["Si", 0.168, 0.1682, 0.0557], ["Si", 0.3334, 0.5008, 0.055], ["Si", 0.4994, 0.8334, 0.0552], ["Si", 0.5003, 0.3337, 0.0549], ["Si", 0.6653, 0.6662, 0.0554], ["Si", 0.8337, 0.0003, 0.0558], ["Si", 0.6667, 0.1671, 0.0548], ["Si", 0.8331, 0.5003, 0.0551], ["Si", 0.9994, 0.8325, 0.0564], ["Si", 0.9999, 0.3339, 0.0549], ["C", 0.1667, 0.5, 0.0693], ["C", 0.3333, 0.8333, 0.0693], ["C", 0.1667, 1.0, 0.0693], ["C", 0.3333, 0.3333, 0.0693], ["C", 0.5, 0.6667, 0.0693], ["C", 0.5, 0.1667, 0.0693], ["C", 0.6667, 0.5, 0.0693], ["C", 0.8333, 0.8333, 0.0693], ["C", 0.6667, 1.0, 0.0693], ["C", 0.8333, 0.3333, 0.0693], ["C", 0.0, 0.6667, 0.0693], ["C", 0.0, 0.1667, 0.0693], ["Si", 0.1667, 0.5, 0.1111], ["Si", 0.3333, 0.8333, 0.1111], ["Si", 0.1667, 1.0, 0.1111], ["Si", 0.3333, 0.3333, 0.1111], ["Si", 0.5, 0.6667, 0.1111], ["Si", 0.5, 0.1667, 0.1111], ["Si", 0.6667, 0.5, 0.1111], ["Si", 0.8333, 0.8333, 0.1111], ["Si", 0.6667, 1.0, 0.1111], ["Si", 0.8333, 0.3333, 0.1111], ["Si", 0.0, 0.6667, 0.1111], ["Si", 0.0, 0.1667, 0.1111], ["C", 0.1667, 0.6667, 0.125], ["C", 0.3333, 0.0, 0.125], ["C", 0.1667, 0.1667, 0.125], ["C", 0.3333, 0.5, 0.125], ["C", 0.5, 0.8333, 0.125], ["C", 0.5, 0.3333, 0.125], ["C", 0.6667, 0.6667, 0.125], ["C", 0.8333, 0.0, 0.125], ["C", 0.6667, 0.1667, 0.125], ["C", 0.8333, 0.5, 0.125], ["C", 0.0, 0.8333, 0.125], ["C", 0.0, 0.3333, 0.125], ["Si", 0.1667, 0.6667, 0.1666], ["Si", 0.3333, 0.0, 0.1666], ["Si", 0.1667, 0.1667, 0.1666], ["Si", 0.3333, 0.5, 0.1666], ["Si", 0.5, 0.8333, 0.1666], ["Si", 0.5, 0.3333, 0.1666], ["Si", 0.6667, 0.6667, 0.1666], ["Si", 0.8333, 0.0, 0.1666], ["Si", 0.6667, 0.1667, 0.1666], ["Si", 0.8333, 0.5, 0.1666], ["Si", 0.0, 0.8333, 0.1666], ["Si", 0.0, 0.3333, 0.1666], ["C", 1.0, 0.5, 0.1804], ["C", 0.1667, 0.8333, 0.1804], ["C", 0.0, 0.0, 0.1804], ["C", 0.1667, 0.3333, 0.1804], ["C", 0.3333, 0.6667, 0.1804], ["C", 0.3333, 0.1667, 0.1804], ["C", 0.5, 0.5, 0.1804], ["C", 0.6667, 0.8333, 0.1804], ["C", 0.5, 1.0, 0.1804], ["C", 0.6667, 0.3333, 0.1804], ["C", 0.8333, 0.6667, 0.1804], ["C", 0.8333, 0.1667, 0.1804], ["Si", 1.0, 0.5, 0.2221], ["Si", 0.1667, 0.8333, 0.2221], ["Si", 0.0, 0.0, 0.2221], ["Si", 0.1667, 0.3333, 0.2221], ["Si", 0.3333, 0.6667, 0.2221], ["Si", 0.3333, 0.1667, 0.2221], ["Si", 0.5, 0.5, 0.2221], ["Si", 0.6667, 0.8333, 0.2221], ["Si", 0.5, 1.0, 0.2221], ["Si", 0.6667, 0.3333, 0.2221], ["Si", 0.8333, 0.6667, 0.2221], ["Si", 0.8333, 0.1667, 0.2221], ["C", 0.1667, 0.6667, 0.2361], ["C", 0.3333, 0.0, 0.2361], ["C", 0.1667, 0.1667, 0.2361], ["C", 0.3333, 0.5, 0.2361], ["C", 0.5, 0.8333, 0.2361], ["C", 0.5, 0.3333, 0.2361], ["C", 0.6667, 0.6667, 0.2361], ["C", 0.8333, 0.0, 0.2361], ["C", 0.6667, 0.1667, 0.2361], ["C", 0.8333, 0.5, 0.2361], ["C", 0.0, 0.8333, 0.2361], ["C", 0.0, 0.3333, 0.2361], ["H", 0.1667, 0.6667, 0.2597], ["H", 0.3333, 0.0, 0.2597], ["H", 0.1667, 0.1667, 0.2597], ["H", 0.3333, 0.5, 0.2597], ["H", 0.5, 0.8333, 0.2597], ["H", 0.5, 0.3333, 0.2597], ["H", 0.6667, 0.6667, 0.2597], ["H", 0.8333, 0.0, 0.2597], ["H", 0.6667, 0.1667, 0.2597], ["H", 0.8333, 0.5, 0.2597], ["H", 0.0, 0.8333, 0.2597], ["H", 0.0, 0.3333, 0.2597], ["O", 0.8852, 0.1628, 0.696], ["O", 0.7334, 0.7978, 0.9076], ["Y", 0.9955, 0.8331, 0.802], ["Y", 0.0855, 0.1782, 0.6748], ["O", 0.0067, 0.4628, 0.7048], ["Y", 0.5317, 0.5023, 0.7938], ["O", 0.1182, 0.2107, 0.8494], ["O", 0.3483, 0.4992, 0.9082], ["O", 0.8291, 0.669, 0.709], ["O", 0.13, 0.6685, 0.9086], ["O", 0.3186, 0.98, 0.882], ["Y", 0.2055, 0.5711, 0.7996], ["O", 0.6027, 0.2032, 0.6931], ["O", 0.0054, 0.5021, 0.6414], ["Y", 0.3269, 0.9673, 0.6737], ["O", 0.9937, 0.5063, 0.962], ["O", 0.8256, 0.1665, 0.6408], ["O", 0.4979, 0.4826, 0.6409], ["O", 0.6665, 0.8434, 0.641], ["O", 0.7157, 0.1032, 0.7598], ["Y", 0.4423, 0.7347, 0.7317], ["Y", 0.8642, 0.9834, 0.9352], ["O", 0.174, 0.341, 0.963], ["Y", 0.9356, 0.2712, 0.7416], ["Y", 0.5282, 0.6904, 0.9324], ["O", 0.1292, 0.7699, 0.6954], ["N", 0.3839, 0.24, 0.8849], ["O", 0.044, 0.3764, 0.8923], ["Y", 0.7468, 0.756, 0.863], ["O", 0.0127, 0.3688, 0.7885], ["Y", 0.3315, 0.3098, 0.9334], ["O", 0.3316, 0.1587, 0.9634], ["O", 0.3435, 0.5587, 0.6999], ["O", 0.6757, 0.3408, 0.9621], ["O", 0.8151, 0.6505, 0.6399], ["Y", 0.8404, 0.3366, 0.6706], ["Y", 0.7827, 0.7847, 0.7457], ["O", 0.4322, 0.8542, 0.6918], ["O", 0.9746, 0.8644, 0.8501], ["O", 0.0516, 0.9113, 0.9212], ["Y", 0.6643, 0.9946, 0.6753], ["O", 0.789, 0.6306, 0.7838], ["Y", 0.1614, 0.5032, 0.933], ["B", 0.4297, 0.132, 0.8857], ["O", 0.452, 0.2791, 0.7622], ["N", 0.2289, 0.7067, 0.7578], ["Y", 0.2167, 0.0904, 0.7452], ["Y", 0.3135, 0.8743, 0.929], ["Y", 0.9296, 0.6439, 0.9313], ["Y", 0.0152, 0.5645, 0.8638], ["Y", 0.1357, 0.0486, 0.8762], ["Y", 0.6735, 0.1761, 0.9367], ["Y", 0.518, 0.6583, 0.6682], ["Y", 0.5971, 0.2076, 0.7413], ["Y", 0.659, 0.9341, 0.7954], ["O", 0.8234, 0.6846, 0.9651], ["Y", 0.4202, 0.1277, 0.8027], ["N", 0.5629, 0.72, 0.7718], ["Y", 0.9597, 0.7893, 0.67], ["O", 0.5093, 0.0033, 0.8231], ["O", 0.2592, 0.1313, 0.6959], ["O", 0.0376, 0.6396, 0.8156], ["O", 0.8251, 0.5784, 0.8861], ["O", 0.5911, 0.344, 0.8152], ["O", 0.6756, 0.8489, 0.9646], ["O", 0.1657, 0.3345, 0.642], ["O", 0.3408, 0.1547, 0.6401], ["O", 0.0261, 0.9963, 0.967], ["O", 0.8762, 0.9611, 0.7928], ["B", 0.9946, 0.2368, 0.9006], ["O", 0.8355, 0.1536, 0.963], ["O", 0.163, 0.8282, 0.6407], ["O", 0.2997, 0.4237, 0.8078], ["O", 0.8131, 0.3998, 0.75], ["O", 0.4898, 0.4988, 0.9623], ["O", 0.5569, 0.5484, 0.8473], ["O", 0.3338, 0.6789, 0.9619], ["O", 0.0257, 0.8603, 0.7514], ["O", 0.4645, 0.8263, 0.9067], ["O", 0.0781, 0.1791, 0.9101], ["Y", 0.8341, 0.4427, 0.7993], ["O", 0.0012, 0.9956, 0.6437], ["Y", 0.9881, 0.6356, 0.7331], ["Y", 0.4287, 0.8447, 0.861], ["N", 0.3822, 0.995, 0.7575], ["O", 0.1932, 0.0612, 0.7989], ["O", 0.2644, 0.6203, 0.8478], ["O", 0.6633, 0.9011, 0.8476], ["Y", 0.4942, 0.3102, 0.6682], ["B", 0.2981, 0.8518, 0.7587], ["B", 0.0826, 0.9209, 0.9513], ["O", 0.3478, 0.6626, 0.64], ["O", 0.4961, 0.0047, 0.9623], ["O", 0.8439, 0.1429, 0.903], ["N", 0.827, 0.3663, 0.8459], ["Y", 0.3099, 0.4285, 0.8598], ["O", 0.6564, 0.813, 0.706], ["Y", 0.7418, 0.1455, 0.8603], ["O", 0.5022, 0.0027, 0.6409], ["Y", 0.0852, 0.1997, 0.8012], ["Y", 0.1884, 0.6128, 0.6757], ["Y", 0.6362, 0.3904, 0.864], ["N", 0.1398, 0.8377, 0.9629], ["N", 0.5782, 0.1627, 0.8888], ["O", 0.6708, 0.338, 0.6402], ["O", 0.0936, 0.1987, 0.75]]}, "definitions": "The barrier for holes is the channel's valence edge less the insulator's, and that for electrons is the insulator's conduction edge less the channel's. By our own rule, the glass's valence edge passes over one filled level for every 20 anions, which in oxides usually puts it 0.2 to 0.7 eV under the highest, and with nitrogen can put it further. Its conduction edge passes over up to as many empty levels that are spread over fewer than ten atoms.", "run_times": ["r²SCAN and HSE06 on the channel's crystal (8 atoms): 8 s on 16 vCPUs (Intel Xeon).", "melt, quench and vibrations of the glass with PET-MAD, 6 runs (102 atoms): 840 to 2,769 s each on 4 vCPUs (AMD EPYC, Intel Xeon).", "r²SCAN relaxation of the glass in the DFT code, 6 runs (102 atoms): 147 to 374 s each on 16 vCPUs (AMD EPYC, Intel Xeon).", "levels of the glass in the DFT code, once with HSE06 and twice with dielectric-dependent PBE0, 6 runs (102 atoms): 163 to 333 s each on 16 vCPUs (AMD EPYC, Intel Xeon).", "melt and quench of the insulator on the channel with PET-MAD, 10 runs (274 atoms): 671 to 1,818 s each on 16 vCPUs (AMD EPYC, Intel Xeon).", "r²SCAN relaxation of the stack in the DFT code, 10 runs (370 atoms): 213 to 967 s each on 16 vCPUs (AMD EPYC, Intel Xeon)."]}